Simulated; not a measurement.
{"formula": "C14H16N10O8S2", "space_group": "P-1", "property": "Bader charges", "method": {"name": "r²SCAN+rVV10, with Bader's analysis of the density", "program": "our DFT code", "known_error": "In our tests on over 100 crystals, our DFT code's and VASP's mean charges of an element differed by 0.01 e in the median, and by about 0.3 e at most, in perchlorates, where our DFT code's match a calculation with all the electrons."}, "notes": ["Sites are numbered by element in the order of the structure's list, and are given only where an element's atoms differ by 0.05 e or more.", "A Bader charge is not an oxidation state: in a salt it's usually smaller, and in an alloy it also counts how the atoms share the space.", "Our own script averages the atoms' charges, and gives any maximum of the density on a bond between two like atoms of a non-metal or metalloid to those atoms.", "The remaining notes are on the crystal's structure and ground state.", "In a crystal of molecules, the gap in r²SCAN+rVV10 was typically 35 to 45% narrower than by G₀W₀ in our tests."], "structure": {"cell": {"a": 6.478, "b": 8.41, "c": 10.313, "alpha": 68.14, "beta": 87.49, "gamma": 83.88}, "sites": [["C", "2i", 0.0045, 0.0261, 0.2189], ["C", "2i", 0.0242, 0.9064, 0.3587], ["C", "2i", 0.1512, 0.9364, 0.8866], ["C", "2i", 0.208, 0.4925, 0.8775], ["C", "2i", 0.214, 0.927, 0.405], ["C", "2i", 0.4124, 0.9618, 0.9889], ["C", "2i", 0.4531, 0.4963, 0.6577], ["H", "2i", 0.0846, 0.5342, 0.8], ["H", "2i", 0.1718, 0.5429, 0.9599], ["H", "2i", 0.2353, 0.3527, 0.9231], ["H", "2i", 0.2873, 0.8664, 0.5064], ["H", "2i", 0.3068, 0.5388, 0.601], ["H", "2i", 0.4291, 0.1109, 0.2947], ["H", "2i", 0.4172, 0.4491, 0.4087], ["H", "2i", 0.4802, 0.3566, 0.7032], ["O", "2i", 0.0536, 0.3151, 0.4437], ["O", "2i", 0.3005, 0.0432, 0.8711], ["O", "2i", 0.3036, 0.1731, 0.5869], ["O", "2i", 0.3839, 0.7713, 0.7227], ["N", "2i", 0.1197, 0.2013, 0.553], ["N", "2i", 0.1722, 0.1124, 0.1842], ["N", "2i", 0.168, 0.804, 0.0042], ["N", "2i", 0.2932, 0.0509, 0.298], ["N", "2i", 0.3402, 0.82, 0.0701], ["S", "2i", 0.4419, 0.5775, 0.7954]], "relaxed_in": "r²SCAN+rVV10", "starting_structure": "a measured one from the Crystallography Open Database"}, "values": {"mean_charges_e": {"C": 0.5, "H": 0.17, "O": -0.86, "N": -0.53, "S": 1.25}, "charges_of_unlike_sites_e": {"C1": 0.64, "C2": 0.36, "C3": 1.19, "C4": -0.2, "C5": 0.51, "C6": 1.23, "C7": -0.21, "H1": 0.09, "H2": 0.1, "H3": 0.09, "H4": 0.21, "H5": 0.08, "H6": 0.57, "H7": 0.09, "H8": 0.11, "O1": -0.5, "O2": -1.12, "O3": -0.49, "O4": -1.33, "N1": 0.3, "N2": -0.65, "N3": -0.71, "N4": -0.87, "N5": -0.73}, "mean_basin_volumes_Å3": {"C": 8.8, "H": 5.4, "O": 15.8, "N": 12.8, "S": 17.6}}, "ground_state": {"method": "r²SCAN+rVV10", "program": "our DFT code", "energy_above_hull_meV_per_atom": 431, "magnetic_order": "none"}, "notes_on_the_results": {"notes": ["The basins leave out 4% of the cell, where the density is under 0.001 electrons per bohr³."]}, "run_times": {"this_property": ["Our DFT code, r²SCAN+rVV10 single point with Bader charges (50 atoms, 90 k-points): 35 s on 16 vCPUs (AMD EPYC)."]}}